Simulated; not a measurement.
{"formula": "Y2As", "space_group": "Cmcm", "property": "electric field gradients and quadrupole couplings", "method": {"name": "r²SCAN+rVV10", "program": "dft", "known_error": "In our tests on 74 crystals, none a known magnet or with a U, 83 quadrupole couplings lay typically 10% from the measured ones, but small ones can be far off, and in four salts with nearly degenerate d orbitals Fe's Mössbauer splittings were mostly 1.6 to 3 times too large."}, "notes": ["The gradients are for atoms at rest. Vzz is the tensor's principal value of largest size. A coupling is the size of eQVzz/h, for the isotope's tabulated quadrupole moment Q (Stone, IAEA, INDC(NDS)-0833, 2021). A site's number counts its element's sites in the structure's order.", "The gradients are those of the magnetic state, whose order, uneven filling of the orbitals or slight distortion can give a site a gradient or an asymmetry that the structure's symmetry forbids. Where it makes a site's atoms differ, the largest is given. An NQR line leaves out the hyperfine field of that order, which would split it."], "caution": "Some of these results are doubtful; see the notes after them.", "values": {"sites": {"Y1": {"Vzz_1e21_V_per_m2": 8.84, "asymmetry": 0.41}, "Y2": {"Vzz_1e21_V_per_m2": 5.52, "asymmetry": 0.31}, "As": {"Vzz_1e21_V_per_m2": -5.55, "asymmetry": 0.5, "Vzz_axis": "along a", "isotope": "75As", "quadrupole_coupling_size_MHz": 41.8, "highest_NQR_line_MHz": 21.7}}}, "structure": {"cell": {"a": 3.932, "b": 12.934, "c": 6.012}, "sites": [["Y", "4a", 0, 0, 0], ["Y", "4c", 0, 0.2919, 0.25], ["As", "4c", 0, 0.6316, 0.25]], "relaxed_in": "r²SCAN+rVV10", "starting_structure": "a calculated one from the Alexandria database"}, "ground_state": {"method": "r²SCAN+rVV10", "program": "dft", "energy_above_hull_meV_per_atom": 124, "magnetic_order": "ferromagnetic"}, "notes_on_the_results": {"notes": ["By Löwdin's projections, As's p orbital along the axis of Vzz holds 1.34 electrons, and the two across it 1.32 each on average. These counts move charge from anions to cations, so they compare only between sites with like neighbours, and to about 0.03 electron. In our tests an imbalance of under 0.2 electron followed the gradient poorly.", "At Y1 and Y2, a coarser mesh of k-points may change the gradient by up to a quarter, or by 0.04 × 10²¹ V/m² where it is small.", "The remaining notes are on the crystal's structure and ground state.", "DFT often gives a metal weak moments that the real one lacks, so this one's may not be real."]}, "run_times": {"this_property": ["r²SCAN+rVV10 single point with electric field gradients, 2 runs (6 atoms, spin-polarised): 58 s (1,280 k-points) and 82 s (2,700 k-points) on 16 vCPUs (Intel Xeon).", "r²SCAN+rVV10 single point (6 atoms, 640 k-points, spin-polarised): 49 s on 16 vCPUs (Intel Xeon).", "Together these used 50 vCPU-minutes."]}}